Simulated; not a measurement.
{"film": "amorphous In–Ga–Zn oxide (In:Ga:Zn = 2:1:1)", "defect": "an oxygen vacancy", "method": "Plane-wave PAW DFT in VASP 6.6.1, with the potentials In_d, Ga_d_GW, Zn, O and H, at 450 eV, in a periodic amorphous cell of about 72 metal atoms, made self-consistent at the one k-point (¼, ¼, ¼). Each run begins with a rough one in PBEsol, which in a charged cell gives a BRMIX warning, as it starts from neutral atoms. Every run is a single point at a structure that r²SCAN relaxed in our DFT code, in a cell that a learned potential had quenched. A defect's structure is a minimum from a search about one site. It needn't be the lowest there, nor its charge the stable one. The cell has one defect for about 100 O, and a uniform background cancels any charge. Its O are matched to the perfect film's by the least movement, which also names any vacant site, and a distance from the defect is from the nearest of that site and its H. r²SCAN and LAK are meta-GGAs, and HSE06 is a screened hybrid. A shift is a core electron's binding energy, as XPS sees it, less its element's mean in the perfect cell. An initial-state shift has no hole, and is that of the depth of r²SCAN's 1s level, for the metals too. A shift with the hole comes from the cost in total energy of taking an electron from one atom's O 1s, In 3d, Ga 2p or Zn 2p shell and out of the cell, while the valence electrons relax, without spin, and the atoms and the other core electrons are held. That cost less the 1s level's depth is set against its mean over eight O, or two atoms of that metal, drawn at random from the perfect cell, and the difference is added to the initial-state shift. A defect's cell is aligned with the perfect one on the levels of the half of the atoms that lie furthest from the defect. The atoms described are any hydroxyl's O, the nearest metal to any H on metal and, where electrons are trapped, the nearby metal or pair of metals whose spheres gain most s electrons in r²SCAN. Beside an H, those must also match the metals that hold the electrons in our DFT code. If that leaves no O or no metal, the most changed one is added, which is that within 4 Å whose 1s level the defect moves most, up or down. In, Ga and Zn count as bonded to O within 2.65, 2.35 and 2.5 Å, and to H within 2.45, 2.2 and 2.25, and H to O within 1.3.", "film's_making": "The film is modelled by 8 cubic, periodic and stoichiometric cells of 171 atoms, with no surface and no hydrogen of their own. A learned potential cooled each from a melt, at 10 K/ps from 1,900 to 700 K, at no pressure. r²SCAN relaxed the cells to zero pressure, though a cube keeps a shear stress of about 1 GPa, and aged them: it put a vacancy (neutral, and +2) or a proton at each O, or a hydride beside each metal atom, relaxed, undid that and relaxed again, and kept any form that was over 0.04 eV lower with no O–O or metal–metal bond. A wider search can still find lower ones. A sputtered or ALD film isn't made so, and its structure may differ.", "known_errors": "An initial-state shift can have the wrong sign beside a defect: in our first 450 or so defects, r²SCAN's hole added 0.4 to 1.0 eV at a hydroxyl, and took 0.3 to 1.0 eV from a metal with trapped electrons, 0.2 ± 0.1 from a hydride's metal and 0.1 ± 0.2 from an O beside a vacancy. Beside a charged defect that was alone, with no free carriers, the shifts would be roughly 0.2 eV higher for each positive charge and lower for each negative one, which can be 100% of them, and that isn't added. The few drawn atoms leave the zero of the shifts with a hole unsure by about 0.04 eV, or 8% of a shift of 0.5 eV. In five defects' cells, a cutoff of 600 eV or four k-points moved r²SCAN's shifts by at most 0.01 eV, or 2% of their mean size. Between gases, such shifts were within about 5% of those of PySCF with all electrons, though each metal had only two or three gases. No larger cell was tried, and no second code has repeated a film.", "lab_check": "Against hydroxyls' measured O 1s shifts in eight crystalline hydroxides and oxyhydroxides, r²SCAN's were 14% (0.16 eV) off on average, mostly too small, which passes our bar of 25%. LAK's and HSE06's were 12% off. In amorphous InGaZnO₄, ZnGa₂O₄ and ZnAl₂O₄, seven separations of O 1s from a metal's line, less the same in that metal's own oxide, were 92% (0.23 eV) off in r²SCAN, which misses that bar, though the sources themselves scatter by 0.1 to 0.3 eV. The shifts of metal–metal bonds in GaSe and InSe had the right sign and were 33% too small, but are too few for a test. No shift at a vacancy or a hydride was checked.", "series": "XPS shifts: oxygen vacancies in amorphous In–Ga–Zn oxide (In:Ga:Zn = 2:1:1)", "cell": {"name": "cell 3, site 80, from a later search", "atoms_with_no_defect": "In36 Ga18 Zn18 O99", "side_Å": 13.0, "film's_density_g/cm³": 6.1}, "charge": "+2", "metals_about_the_vacant_site_in_the_perfect_film": "InGa2", "atoms_within_4_Å_of_the_defect_or_described_below,_by_their_numbers_in_this_cell,_xyz_in_Å": "the vacant site: 0.00 0.00 0.00; Ga 52: -0.44 -1.58 0.31; O 162: 1.25 -0.93 0.83; O 90: -1.96 -0.48 0.77; Ga 37: 1.81 0.86 0.93; O 110: 0.39 2.01 0.94; In 6: -1.61 1.63 0.10; O 133: -1.27 -2.00 -1.29; O 146: 2.42 1.04 -0.87; O 169: 1.49 -2.24 -1.45; Zn 68: 2.77 -0.92 -1.04; O 94: -2.61 0.60 -1.62; O 150: -0.53 2.77 -1.38; In 28: 0.02 -1.59 -2.93; O 113: -0.32 -3.02 1.39; O 122: -0.04 0.42 -3.34; O 99: -1.94 1.85 2.27; In 16: 1.26 1.97 -2.74; In 35: -3.29 -1.37 -0.80; In 24: -2.31 -0.25 2.88; O 100: -0.48 -0.67 3.77; In 15: 1.76 -3.16 1.39; O 75: 3.11 1.09 2.16; Zn 69: -1.86 1.04 -3.32", "about_this_form": ["The film doesn't go back once this defect is undone, so its changes include a lasting rearrangement."], "atoms": [{"line": "O 1s of atom 94", "is": "the most changed O within 4 Å", "neighbours_(and_how_many_O_each_metal_has)": "Ga at 1.85 Å (4 O), Zn at 1.91 Å (4 O), In at 2.23 Å (5 O), In at 2.24 Å (6 O)", "from_the_defect_Å": 3.13, "in_the_perfect_film": "Ga at 1.80 Å (4 O), Zn at 1.88 Å (4 O), In at 2.17 Å (6 O)", "moved_from_there_Å": 0.26, "initial-state_shift_in_r²SCAN_eV": 0.64, "of_which_the_change_from_the_perfect_film_eV": 0.85, "shift_with_the_hole_eV": {"r²SCAN": 0.88, "LAK": 0.87, "HSE06": 0.91}}, {"line": "Ga 2p of atom 52", "is": "the most changed metal within 4 Å", "neighbours": "O at 1.80, 1.85, 1.89 and 1.93 Å; nearest metal In at 2.92 Å", "from_the_defect_Å": 1.67, "in_the_perfect_film": "O at 1.80, 1.82, 1.84 and 1.90 Å; nearest metal In at 3.05 Å", "moved_from_there_Å": 0.55, "initial-state_shift_in_r²SCAN_eV": 0.32, "of_which_the_change_from_the_perfect_film_eV": 0.62, "shift_with_the_hole_eV": {"r²SCAN": 0.28, "LAK": 0.28, "HSE06": 0.29}}], "other_atoms_within_4_Å": {"columns": "the atom (and its neighbours), its distance from the defect in Å, its initial-state shift in r²SCAN, and the change in that from the perfect film, in eV", "rows": ["O 162 (InGa2Zn, was InGaZn) 1.77 0.43 0.76", "O 90 (In3Ga, was In2Ga) 2.16 0.95 0.66", "Ga 37 (4 O, was 5 O) 2.21 0.12 0.35", "O 110 (In3Ga) 2.25 0.37 0.56", "In 6 (6 O) 2.29 0.74 0.53", "O 133 (In3Ga) 2.70 0.01 0.20", "O 146 (In2GaZn) 2.78 0.40 0.16", "O 169 (In2Zn, was In3Zn) 3.06 -0.14 -0.33", "Zn 68 (4 O) 3.10 0.37 0.05", "O 150 (In4) 3.13 -0.05 0.14", "In 28 (5 O) 3.33 -0.35 -0.42", "O 113 (In2Ga) 3.34 -0.22 0.05", "O 122 (In2Zn, was In3Zn) 3.37 -0.12 -0.26", "O 99 (In4) 3.51 0.18 -0.11", "In 16 (6 O) 3.60 -0.23 -0.27", "In 35 (5 O, was 6 O) 3.65 0.72 0.23", "In 24 (5 O) 3.70 -0.14 0.00", "O 100 (InGaZn) 3.86 -0.02 0.10", "In 15 (5 O, was 6 O) 3.88 0.17 0.48", "O 75 (InGaZn) 3.94 -0.09 0.30", "Zn 69 (4 O) 3.94 0.00 0.22"]}, "initial-state_shifts_in_r²SCAN_of_the_cell's_98_O": {"mean_change_from_the_perfect_film_of_the_13_within_4_Å_eV": 0.24, "greatest_eV": {"here": 1.1, "at_the_same_sites_in_the_perfect_film": 0.96}, "number_over_+0.8_eV": {"here": 3, "at_the_same_sites_in_the_perfect_film": 1}}, "rough_addition_to_the_shifts_beside_the_defect_if_it_were_alone,_with_no_background_or_free_carriers,_as_a_point_charge_in_the_film's_calculated_static_permittivity_eV": 0.37, "mean_seconds_for_one_hole_on_16_vCPUs,_with_the_last_two_starting_from_r²SCAN's_orbitals": {"the start in PBEsol": 298, "r²SCAN": 452, "LAK": 468, "HSE06": 2682}, "run_times": ["r²SCAN ground state, with core levels and field gradients, in VASP, 2 runs (170 to 171 atoms): 623 to 799 s each on 16 vCPUs (AMD EPYC, Intel Xeon).", "single points with a core hole in r²SCAN, then LAK, then HSE06, in VASP, 2 runs (170 atoms): 3,805 to 4,000 s each on 16 vCPUs (Intel Xeon).", "LAK ground state, with core levels and field gradients, in VASP (170 atoms): 1,069 s on 16 vCPUs (AMD EPYC).", "HSE06 ground state, with core levels and field gradients, in VASP (170 atoms): 5,553 s on 16 vCPUs (AMD EPYC)."]}